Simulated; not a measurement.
{"formula": "La2Ni", "space_group": "P-62m", "property": "plasma frequency and Fermi velocity", "method": {"name": "r²SCAN", "program": "The DFT code and BoltzTraP2 26.3.1", "known_error": "In our tests on 28 metals, its plasma frequencies missed the measured ones by 13% in the median and were mostly too high, most of all in the magnets Fe and FeSn, at 1.7 and 2.6 times the measured."}, "notes": ["BoltzTraP2 interpolated the bands from 504 irreducible k-points. The sums over the Fermi surface are at 300 K, without spin–orbit coupling. The plasma frequency is Drude's, unscreened. All electrons are taken to have one mean free path λ, which isn't calculated. Correlations that make electrons heavier are left out."], "structure": {"cell": {"a": 7.425, "c": 5.082}, "sites": [["La", "3f", 0.3827, 0, 0], ["La", "3g", 0.7134, 0, 0.5], ["Ni", "1a", 0, 0, 0], ["Ni", "2d", "1/3", "2/3", 0.5]], "relaxed_in": "r²SCAN", "starting_structure": "a calculated one from the Alexandria database"}, "values": {"plasma_frequency_eV": 3.06, "rms_fermi_velocity_1e5_m_per_s": 2.96, "resistivity_times_mean_free_path_1e-16_ohm_m2": 17.3, "lowest_plasma_frequency_eV": 2.89, "highest_plasma_frequency_eV": 3.38, "resistivity_times_mean_free_path_along_best_axis_1e-16_ohm_m2": 13.3, "resistivity_times_mean_free_path_along_worst_axis_1e-16_ohm_m2": 20.3}, "ground_state": {"method": "r²SCAN", "program": "dft", "energy_above_hull_meV_per_atom": 44, "magnetic_order": "none"}, "notes_on_the_results": {"notes": ["The plasma frequency is 2.89 eV in the ab plane and 3.38 along c, with a root mean square of 3.06. On their own k-mesh, these sums have 1.11 states per eV and atom at the Fermi level.", "The resistivity times λ is 20.3 × 10⁻¹⁶ Ω m² in the ab plane and 13.3 along c, with a harmonic mean of 17.3.", "The remaining notes are on the crystal's structure and ground state.", "Another structure of this formula, one from Alexandria in space group C2/m, lies 27 meV per atom below the crystal."]}, "run_times": {"this_property": ["r²SCAN single point with band energies, 2 runs (9 atoms, 216 k-points): 58 s (bands at 40 k-points) and 82 s (bands at 84 k-points) on 4 vCPUs (Intel Xeon).", "r²SCAN single point with band energies, 5 runs (9 atoms, 216 k-points): from 16 s (bands at 200 k-points) to 69 s (bands at 320 k-points) on 16 vCPUs, summing to 3.2 min.", "BoltzTraP2, band interpolation and Boltzmann transport, 4 runs (9 atoms, 8 bands): from 3 s (40 irreducible k-points) to 8 s (504 irreducible k-points) on 4 vCPUs (AMD EPYC), summing to 18 s.", "Together these used 62 vCPU-minutes."]}}